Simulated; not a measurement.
{"formula": "La4Pt6O19", "space_group": "I23", "property": "orbital make-up of the electronic states", "method": {"name": "r²SCAN, with Löwdin's projections of the states", "program": "our DFT code", "known_error": "In our tests on 61 crystals, our DFT code and VASP agreed within 0.05 eV on a centre and 1 point on a share nine times in ten, but another choice of orbitals often changes a share by 10 to 60% of itself, and typically moves a centre by 0.1 eV, or by 0.3 for an early metal's d and 0.7 for a metal's p."}, "notes": ["Our DFT code projects the states on free atoms' orbitals, made orthogonal by Löwdin's method, and our own script averages over energy, so counts and shares are approximate.", "A shell's centre is the mean energy of the middle 80% of its filled states, over all its element's atoms, and its marks are the means around their 10% and 90% points. Its count includes its share of the bonds, so a formally empty shell has one too.", "What a shell has below the lowest energy that is counted, as in the 2s bands of N, O and F, is left out, so its count can be short.", "Energies are from the Fermi level, and states are counted down to −12 eV. A shell may have gaps between its marks, so its centre is a mean and needn't be a level. Weight in a distant band can pull a mark far out, and the centre too.", "Densities of states are of both spins, and are converged to about 5%, except beside narrow peaks and in dips. Those at the Fermi level are averaged over about 0.1 eV, so beside a steep edge they take in its tail.", "The rest of the states lies in shells that aren't named, such as most elements' outer s, or in no orbital, as between the atoms. Most metals' empty p shells aren't projected on, so their neighbours' counts and shares take in part of that weight.", "The d shell of La is wide enough to take in part of the neighbours' states, so its weight in the filled states and at the Fermi level can be too high.", "The f shell of La is empty in the free atom, so its count is mixed in from other states, and its weight in the filled states and at the Fermi level depends much on the projection.", "These states are calculated without spin–orbit coupling, which would split Pt 5d.", "The remaining notes are on the crystal's structure and ground state.", "Without a U, r²SCAN can turn an insulating oxide or halide with moments into a metal.", "r²SCAN can give a metal moments that are too large, or that the real one lacks, and can choose the wrong order."], "structure": {"cell": {"a": 9.064}, "sites": [["La", "8c", 0.1595, 0.1595, 0.1595], ["Pt", "12e", 0.1592, 0.5, 0], ["O", "2a", 0, 0, 0], ["O", "12d", 0.342, 0, 0], ["O", "24f", 0.0327, 0.2858, 0.6743]], "relaxed_in": "r²SCAN", "starting_structure": "a calculated one from the Alexandria database"}, "values": {"filled_shells": {"La 5d": {"electrons_per_atom": 1.0, "centre_eV": -3.46, "lower_mark_eV": -6.6, "upper_mark_eV": -1.0}, "La 4f": {"electrons_per_atom": 0.2, "centre_eV": -2.48, "lower_mark_eV": -5.5, "upper_mark_eV": -0.7}, "Pt 5d": {"electrons_per_atom": 7.5, "centre_eV": -4.16, "lower_mark_eV": -7.1, "upper_mark_eV": -0.7}, "O 2p": {"electrons_per_atom": 4.8, "centre_eV": -3.56, "lower_mark_eV": -6.8, "upper_mark_eV": -1.0}}, "states_at_the_fermi_level_per_eV_per_atom": 0.33, "mean_states_per_eV_per_atom_in_ranges_from_the_fermi_level": {"−1.5 to 0 eV": 0.64, "−0.3 to 0 eV": 0.37, "0 to 0.3 eV": 0.23, "0 to 1.5 eV": 0.046}, "shares_at_the_fermi_level_percent": {"O 2p": 50, "Pt 5d": 44, "La 5d": 2, "the rest": 3}, "states_at_the_fermi_level_per_eV_per_atom_of_its_element": {"La 5d": 0.051, "La 4f": 0.01, "Pt 5d": 0.7, "O 2p": 0.25}}, "ground_state": {"method": "r²SCAN", "program": "our DFT code", "energy_above_hull_meV_per_atom": 0, "magnetic_order": "ferromagnetic", "kind_of_order_is_decided_in_this_method": false}, "notes_on_the_results": {"notes": ["Within 1.5 eV of the Fermi level the density of states, per eV and atom and averaged over about 0.1 eV, is highest (1.11) at −1.00 eV. It stays above half of that from −1.28 to −0.78 eV. Within 1.5 eV of the Fermi level it is lowest (0.000) at +1.15 eV.", "The remaining notes are on the crystal's structure and ground state.", "The ground state's Fermi level lies about 0.2 eV below a gap of about 2.0 eV, with 2 holes between them for every 29 atoms."]}, "run_times": {"this_property": ["Our DFT code, r²SCAN single point with density of states (29 atoms, 6×6×6 k-mesh, 10×10×10 k-mesh for the density of states, spin-polarised): 3.3 min on 16 vCPUs (AMD EPYC)."]}}